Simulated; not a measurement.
{"property": "binding of a point defect to a dislocation", "host": "GaN", "host_structure": "wurtzite", "dislocation": "threading screw (c-type) dislocation", "burgers_vector": "[0001], 5.18 Å long", "line": "[0001]", "form": "a bonding that the learned potential proposed", "defect": "F in place of N", "series": ["Substitutes for N, and its vacancy, at the threading screw (c-type) dislocation in GaN, by defect", "F in place of N at the dislocations of GaN, by dislocation"], "definition": "The defect's energy in the perfect crystal less that at its best place found at the core, each over the same cell without it, so that a positive value means attraction. The defect is defined by the atoms added and removed, and may take any shape. The main value has the Fermi level at the middle of each method's own gap, and on each side the charge that HSE06 makes stable there, among those found. The cores' own bands keep their filling.", "cell": "A periodic cell of 672 atoms, 10.4 Å long along the line, has two straight dislocations of opposite sign. Each lies 18 Å from the nearest other, and the cell was strained to cancel its mean stress, except along the line. One dislocation takes the defect.", "method": "Plane-wave PAW DFT in our DFT code, at 0 K, with no vibrations or spin–orbit coupling. Every run has a cutoff of 330 eV (the middle of its fade, and below the program's default for many elements) and Gaussian smearing of 0.01 eV. r²SCAN relaxed the structures, at its own lattice. The values in HSE06 and a dielectric-dependent r²SCAN hybrid (18.4% exact exchange, which is 1/ε∞ in r²SCAN) are single points on those. Each supercell's energy follows our DFT code's search for lower electronic states, magnetic ones included. The reference is a perfect supercell of 672 atoms with the same length along the line. Forces are under 0.02 eV/Å, at the k-point (¼, ¼, ¼). Charged cells have Kumagai and Oba's correction, with r²SCAN's static permittivity (a mean of 9.9), and the two cells are aligned by the potential at the atoms farthest from the cores. A charge counts only where our own test finds its carriers bound to the defect, and not spread through the cell or along a core. A carrier that only a hybrid's own relaxation would trap is missed.", "search": "At the core the learned potential PET-MAD made 62 relaxations, from unlike sites and from random leaps. At each charge of the main search another learned potential relaxed 42 starts. DFT relaxed 25 structures: the lowest of those and some sites picked for their strain or bonding, and at other charges its own lowest and some with a bond opened. The perfect crystal was searched likewise, with 8 in DFT.", "known_errors": "This kind of calculation missed its small check against measurements. In Si, r²SCAN binds neutral O 44% and neutral B 90% more strongly than measured, and neutral Au 53% more weakly, though measurements average over sites. A weaker check of sites, mostly against images of nitride alloys, passed with 9 of 10: in eight cases in GaN, AlN and diamond (four from one experiment) r²SCAN puts the solute on the observed side of the core, as its size alone would, and in GaN it picks the dislocation that gathers more Al, but not the one that gathers more Mg. Binding energies in other hosts, and the charge levels, are unchecked. In 15 repeats, a cell with 1.8 times the atoms changed r²SCAN's binding by 0.025 eV (3%) on average, and by up to 0.08 eV (20%) for a charged dopant in GaAs. In 5, a longer line changed it by 0.016 eV (1%) on average. In 29 random cases, two searches from different seeds, one twice as wide and neither with exchanges of atoms, gave main values within 0.05 eV in 25. For a vacancy and an interstitial in SiC they differed by 0.6 and 0.7 eV (19 and 66%). In 6 cases the energy at some charge differed by over 0.1 eV, so the other charges and the levels are less sure. On 67 bindings in 14 semiconductors, r²SCAN in VASP differed by 0.024 eV (2%) on average, and at most by 0.18 eV (43%), for Cu in InP. That leaves out five in which VASP ended in another spin state, and those in which it gave no value. In 58 tests of r²SCAN, PBEsol and RPBE on small cells, these settings gave forces within 0.5% of those at 600 eV with the default cores.", "charge": {"at_the_core": 2, "in_the_perfect_crystal": 2}, "binding_energy_eV": {"r²SCAN": 2.31, "HSE06": 2.34, "dielectric-dependent r²SCAN hybrid": 2.45}, "by_charge": {"+2": {"r²SCAN at the core": "3 Ga at 1.93–2.11 Å, 0.0 μB", "r²SCAN in the perfect crystal": "4 Ga at 2.21–2.25 Å, 0.0 μB", "binding_eV": {"r²SCAN": 2.31, "HSE06": 2.34}}, "+1": {"r²SCAN at the core": "3 Ga at 1.96–2.44 Å, 1.0 μB", "r²SCAN in the perfect crystal": "3 Ga at 2.04–2.06 Å, 1.0 μB", "binding_eV": {"r²SCAN": 3.58}}, "0": {"r²SCAN at the core": "2 Ga at 1.95–1.98 Å, 0.0 μB", "r²SCAN in the perfect crystal": "3 Ga at 1.93–2.27 Å, 0.0 μB", "binding_eV": {"r²SCAN": 4.38, "HSE06": 4.34}}, "−1": {"r²SCAN at the core": "3 Ga at 1.84–2.20 Å, 1.0 μB, but not stable while the clean core is neutral, so the core itself may hold these carriers", "r²SCAN in the perfect crystal": "not calculated"}, "−2": {"r²SCAN at the core": "2 Ga at 1.81–2.04 Å, 0.0 μB, but not stable while the clean core is neutral, so the core itself may hold these carriers", "r²SCAN in the perfect crystal": "leaves electrons in a band"}}, "charge_levels": {"about": "Transitions between the charges that count, in eV above the perfect crystal's valence edge, so with no shallow, hydrogen-like ones. HSE06 has only the charges that r²SCAN makes stable, or nearly so, in or near its gap, at the core or in the crystal. The core's are given only within the window in which the clean core stays neutral, as judged by the clean array's bands and by opening a bond to trap two carriers, with like trials of one.", "r²SCAN": {"crystal's_gap": 2.37, "in_the_perfect_crystal": {"+2/0": 2.1}, "window": [1.02, 2.25], "at_the_core": {"+1/0": 1.1}, "binding_eV_with_the_Fermi_level_at_the_window's_ends": [2.31, 4.38]}, "HSE06": {"crystal's_gap": 3.21, "in_the_perfect_crystal": {"+2/0": 2.68}, "window": [1.36, 3.07], "at_the_core": {"+2/0": 1.68}, "binding_eV_with_the_Fermi_level_at_the_window's_ends": [2.34, 4.34]}}, "structures_in_r²SCAN": {"about": "Of the main states. Atoms are given in Å from the guest, with z along the line, and at the core y normal to {1-100}. The crystal's nearest neighbours are 1.95 Å apart. A Löwdin charge depends on its basis, and suits only a comparison of the two places.", "clean_core": {"period_ang": 5.18, "in_5.18_ang_of_line": {"rings_of_3_4_5_or_7_atoms": {"4": 2, "7": 12}, "atoms_without_their_four_usual_neighbours": {"Ga bonded to 1 Ga and 3 N": 2, "N bonded to 3 Ga and 1 N": 2}}, "shortest_and_longest_bonds_ang": {"Ga–N": [1.88, 2.18], "Ga–Ga": [2.25, 2.25], "N–N": [1.48, 1.48]}, "least_and_greatest_bond_angle_deg": [73, 135]}, "at_the_core": {"ang_from_the_core's_middle": 1.9, "clean_site's_Voronoi_volume_percent_over_the_crystal's": 7.3, "clean_site's_neighbours": {"Ga": 4}, "electron's_potential_energy_at_the_clean_site_over_the_far_atoms'_eV": 0.3, "nearest_atoms": "3 Ga at 1.93–2.11 Å", "ang_off_its_site": 0.47, "host_atoms_that_moved_over_0.3_bonds": 1, "Lowdin_charge_e": -0.4, "moment_added_to_the_cell_muB": 0.0, "charge_correction_eV": 0.21, "atoms": ["F 0.00 0.00 0.00", "Ga 1.67 -0.67 0.69", "Ga -0.11 0.38 -2.07", "Ga -1.87 -0.87 -0.45", "N -0.14 2.22 -1.65", "N 1.61 -2.33 -0.33", "N 1.45 -0.37 2.60", "N 1.51 -0.45 -2.57", "N -1.89 -0.39 -2.40", "N 3.09 0.47 0.23", "N -1.49 -2.60 -1.00", "N -1.78 -0.25 2.78", "Ga -0.09 2.80 1.81", "Ga -0.01 -3.36 -0.02", "Ga -3.34 0.55 0.54", "Ga -0.03 0.58 3.45"]}, "in_the_perfect_crystal": {"nearest_atoms": "4 Ga at 2.21–2.25 Å", "ang_off_its_site": 0.02, "host_atoms_that_moved_over_0.3_bonds": 0, "Lowdin_charge_e": -0.41, "moment_added_to_the_cell_muB": 0.0, "charge_correction_eV": 0.23, "atoms": ["F 0.00 0.00 0.00", "Ga 1.81 1.05 0.72", "Ga -1.81 1.05 0.72", "Ga 0.00 -2.09 0.72", "Ga 0.00 0.00 -2.25", "N 1.59 0.92 2.59", "N -1.59 0.92 2.59", "N 0.00 -1.84 2.59", "N -1.59 2.76 -0.01", "N 1.59 2.76 -0.01", "N 3.19 -0.01 -0.01", "N -3.19 -0.01 -0.01", "N 1.60 -2.76 -0.01", "N 1.60 0.92 -2.60", "N -1.60 0.92 -2.60", "N -1.60 -2.76 -0.01", "N 0.00 -1.85 -2.60", "Ga 0.00 0.00 3.22"]}}, "run_times": ["r²SCAN relaxation of the host alone in the dipole's cell, with a search for lower electronic states, in our DFT code (672 atoms): 733 s on 32 vCPUs (AMD EPYC).", "a search of a defect's sites and shapes, with the learned potential PET-MAD, 2 runs (672 atoms): 236 to 302 s each on 16 vCPUs (AMD EPYC).", "r²SCAN relaxation of the defect in the dipole's cell, with a search for lower electronic states, in our DFT code, 25 runs (672 atoms): 39 to 228 s each on one H100.", "relaxations with a learned potential, and not DFT, 9 runs (672 atoms): 3 to 14 s each on one shared H100.", "r²SCAN relaxation of the host after the guest has left, in the dipole's cell, with a search for lower electronic states, in our DFT code, 7 runs (672 atoms): 43 to 80 s each on one H100.", "HSE06 single point of the defect in the dipole's cell, with a search for lower electronic states, in our DFT code, 4 runs (672 atoms): 86 to 95 s each on one H100.", "HSE06 single point of the host alone in the dipole's cell, with a search for lower electronic states, in our DFT code (672 atoms): 83 s on one H200.", "r²SCAN relaxation of carriers that the clean core traps, in the dipole's cell, with a search for lower electronic states, in our DFT code, 8 runs (672 atoms): 875 to 9,835 s each on 32 vCPUs (AMD EPYC, AMD EPYC 9755, Intel Xeon).", "HSE06 single point of carriers that the clean core traps, in the dipole's cell, with a search for lower electronic states, in our DFT code (672 atoms): 83 s on one H200.", "HSE06 single point of carriers that the clean core traps, in the dipole's cell, with a search for lower electronic states, in our DFT code, which lacked memory, which ended unfinished, 2 runs: 1,740 to 2,451 s each on 60 vCPUs (AMD EPYC).", "HSE06 single point of carriers that the clean core traps, in the dipole's cell, with a search for lower electronic states, in our DFT code, 2 runs (672 atoms): 4,085 to 4,305 s each on 32 vCPUs (Intel Xeon).", "dielectric-dependent r²SCAN hybrid single point of the defect in the dipole's cell, with a search for lower electronic states, in our DFT code (672 atoms): 107 s on one H100.", "dielectric-dependent r²SCAN hybrid single point of the host alone in the dipole's cell, with a search for lower electronic states, in our DFT code (672 atoms): 111 s on one H100.", "r²SCAN relaxation of the host alone in the perfect supercell, with a search for lower electronic states, in our DFT code (672 atoms): 531 s on 32 vCPUs (AMD EPYC).", "r²SCAN relaxation of the defect in the perfect supercell, with a search for lower electronic states, in our DFT code, 8 runs (672 atoms): 38 to 125 s each on one H100.", "HSE06 single point of the defect in the perfect supercell, with a search for lower electronic states, in our DFT code, 2 runs (672 atoms): 82 to 84 s each on one H100.", "HSE06 single point of the host alone in the perfect supercell, with a search for lower electronic states, in our DFT code (672 atoms): 81 s on one H100.", "dielectric-dependent r²SCAN hybrid single point of the defect in the perfect supercell, with a search for lower electronic states, in our DFT code (672 atoms): 105 s on one H100.", "dielectric-dependent r²SCAN hybrid single point of the host alone in the perfect supercell, with a search for lower electronic states, in our DFT code (672 atoms): 99 s on one H200."]}